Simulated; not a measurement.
{"formula": "LiReO2F4", "space_group": "P-42_1m", "property": "one free layer's structure and bands, and the energy to peel it off the crystal", "method": {"name": "r²SCAN+rVV10, with HSE06 for the gap that is marked so", "program": "dft", "known_error": "In our tests its exfoliation energies lay within the wide scatter of measurements for three crystals and 35% under the one measurement for a fourth, the gaps of 11 monolayers were on average a fifth narrower than tunnelling spectra give on a substrate (which itself narrows them), and the ionisation energies of three dichalcogenides were within 0.15 eV of the usual values on a substrate, so that with the narrow gaps their affinities came out 0.4 to 0.6 eV too large, while wide-gap BN's ionisation energy was 1.5 eV too small. Those tests were all without HSE06."}, "notes": ["The layer's other figures leave out spin–orbit coupling.", "The shortest contact between the crystal's layers is O–O.", "The layer was relaxed with about 14 Å of vacuum between its images, keeping its symmetry, and wasn't tested for distortions or unstable vibrations. Its cell is converged to about 0.3% by its stress, with any steps made between relaxations in fixed cells.", "The space group and the ground state are the bulk crystal's, as are the sizes of the errors in the later notes, though their warnings about the method hold for the layer too.", "The remaining notes are on the crystal's structure and ground state.", "The gap of a halide in r²SCAN+rVV10 is typically 25 to 35% too narrow, by our tests.", "With spin–orbit coupling a gap in r²SCAN+rVV10 is usually too narrow, so it needn't be nearer the real one than the gap without."], "caution": "Some of these results are doubtful; see the notes after them.", "values": {"exfoliation_energy_meV_per_Å2": 18.8, "exfoliation_energy_meV_per_atom": 25, "layer_band_gap_eV": 3.79, "layer_gap_is_direct": null, "layer_least_direct_gap_eV": 3.79, "layer_least_direct_gap_at": "M", "layer_band_gap_hse06_eV": 5.03, "layer_band_gap_with_spin_orbit_eV": 3.68, "layer_ionisation_energy_eV": 9.44, "layer_electron_affinity_eV": 5.65, "layer_magnetic_order": "none", "layer_thickness_between_outermost_nuclei_Å": 6.99, "layer_strain_when_freed_percent": -0.2, "layer_spacing_in_the_crystal_Å": 8.76, "shortest_contact_between_layers_Å": 2.97}, "structure": {"free_layer": {"layer_group_in_its_standard_setting": "p-42_1m", "cell": {"a": 4.637, "b": 4.637, "gamma": 90.0}, "columns": ["element", "x", "y", "height_Å"], "atoms": [["Li", 0.0, 0.5, -0.696], ["Li", 0.5, 0.0, 0.696], ["Re", 0.5, 0.0, -2.443], ["Re", 0.0, 0.5, 2.443], ["O", 0.3001, 0.8001, -3.495], ["O", 0.6999, 0.1999, -3.495], ["O", 0.1999, 0.3001, 3.495], ["O", 0.8001, 0.6999, 3.495], ["F", 0.2193, 0.2807, -2.107], ["F", 0.7807, 0.7193, -2.107], ["F", 0.3113, 0.8113, -0.84], ["F", 0.6887, 0.1887, -0.84], ["F", 0.1887, 0.3113, 0.84], ["F", 0.8113, 0.6887, 0.84], ["F", 0.2807, 0.7807, 2.107], ["F", 0.7193, 0.2193, 2.107]], "relaxed_in": "r²SCAN+rVV10"}, "bulk_crystal": {"cell": {"a": 4.644, "c": 8.763}, "sites": [["Li", "2c", 0, 0.5, 0.0801], ["Re", "2c", 0, 0.5, 0.7219], ["O", "4e", 0.2, 0.7, 0.6023], ["F", "4e", 0.1885, 0.6885, 0.9047], ["F", "4e", 0.2195, 0.7195, 0.2402]], "relaxed_in": "r²SCAN+rVV10", "starting_structure": "a measured one from the Crystallography Open Database"}}, "ground_state": {"method": "r²SCAN+rVV10", "program": "dft", "energy_above_hull_meV_per_atom": 0, "magnetic_order": "none"}, "notes_on_the_results": {"notes": ["The layer's gap comes out indirect, with its valence top at a point 0.6 of the way from Γ to M and its conduction bottom at M, but by under 0.1 eV, too little for the method to settle.", "In HSE06, by the DFT code, at the same positions and without spin–orbit coupling, the layer's gap is 5.03 eV, direct or nearly so. The crystal's gap in HSE06 is 5.01 eV.", "In the DFT code's r²SCAN+rVV10, the layer's gap is 3.68 eV with spin–orbit coupling and 3.79 eV without."]}, "run_times": {"this_property": ["r²SCAN+rVV10 single point, 8 runs (16 atoms): from 9 s (25 k-points, cell with vacuum) to 23 s (100 k-points) on 4 vCPUs (AMD EPYC), summing to 2.1 min.", "r²SCAN+rVV10 relaxation in a fixed cell, 3 runs (16 atoms, 25 k-points, cell with vacuum): from 6 s (5 steps) to 8 s (3 steps) on 16 vCPUs (AMD EPYC), summing to 21 s.", "r²SCAN+rVV10 single point with band energies, 2 runs (16 atoms, 25 k-points, bands at 39 k-points, cell with vacuum): 9 to 11 s each on 16 vCPUs (AMD EPYC).", "r²SCAN+rVV10 single point with band energies, 2 runs (16 atoms, 25 k-points, bands at 17 k-points, cell with vacuum): 18 to 20 s each on 4 vCPUs (AMD EPYC).", "HSE06 single point with band energies (16 atoms, 16 k-points, bands at 2 k-points, cell with vacuum): 28 s on 16 vCPUs (AMD EPYC).", "HSE06 single point (16 atoms, 32 k-points): 10 s on 16 vCPUs (AMD EPYC).", "r²SCAN+rVV10+SOC single point with band energies, 2 runs (16 atoms, 25 k-points, cell with vacuum): 17 s (with a search for the band edges over many further k-points) and 18 s (bands at 12 k-points) on 16 vCPUs (AMD EPYC).", "Together these used 41 vCPU-minutes."]}}